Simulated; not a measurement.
{"material": "amorphous SiO₂/largely crystalline HfO₂ with an oxide layer of 75% In and 25% Ho", "family": "dipole layers between amorphous silica and largely crystalline hafnia", "design": {"dopant": "Ho", "codopant": "In", "share": 75}, "added_cations_1e14_per_cm2": {"Ho": 1.81, "In": 5.44}, "method": "Learned potentials made this structure. NEP89 quenched the two films, and PET-MAD relaxed them, and then, with every mass set to 25 u, melted the middle of the stack at 5000 K, held it at 3200 K for 4.5 ps, cooled it to 1400 K in 9 ps and then to 100 K, and relaxed it. r²SCAN in our DFT code at 500 eV (PAW, Γ point, dipole correction) then relaxed it for up to 12 steps, towards 0.12 eV/Å. Atoms tagged 0 stayed where the potentials put them, and those tagged 2 moved as one body. The undoped stacks' and crystalline oxides' values were calculated beforehand in our DFT code, with the same PAW files. A threshold shift is the vacuum step of a blank, which is the same stack with a layer of HfO₂, less this stack's. The learned potential is poor for open 4f shells, so it melted Y in place of Ho, and only the DFT relaxation tells the two apart. There Ho is trivalent, with its 4f electrons held in the core, so their levels are left out of the gap.", "check_against_measurements": "This method missed its check: for six elements, differences between mean shifts were 0.32 V off, where 0.25 was allowed and predicting no change gives 0.44. That supports a large change's direction, and not its size. The other quantities are unchecked. No measured shift was compared for Ho. No measured shift was compared for In.", "limits": "There is no silicon channel, gate metal or fixed charge, and the layer was put at the interface by hand. The potentials have no explicit long-range electrostatics. PET-MAD's energies favour large dipoles more than r²SCAN's do, so it probably exaggerates differences between layers. The slab's free faces can set its gap. The melt's height is fixed by an assumed volume for each oxide, which the added thickness mostly repeats.", "note": "This is one small glass. Its step scatters from glass to glass by 0.6 to 1.2 V, depending on the layer, so only the mean of many is a prediction. A state's shares are as our DFT code divides it among the atoms, and another division would give other shares.", "caution": "Some of these results are doubtful; see the notes after them.", "zero_of_the_shifts": "The blank only adds HfO₂ to HfO₂, which should shift nothing, yet its vacuum step lies 0.26 ± 0.05 V from that of the stack with no layer, for an unknown cause. So the zero of these shifts is unsure by about that much, and those from the blank were mostly more negative than the measured ones. This layer's mean shift is negative from the blank and positive from the stack with no layer, so the calculation doesn't show which way it moves a threshold.", "threshold_shift_of_all_cells_V": {"mean": -0.193, "standard_error": 0.067, "cells": 126, "mean_from_the_stack_with_no_layer": 0.059}, "r2SCAN": {"vacuum_step_hafnia_less_silica_eV": -1.73, "slab_gap_eV": 3.353, "highest_filled_state_shares": {"Si": 0.01, "O": 0.94, "Hf": 0.01, "In": 0.03, "Ho": 0.0}, "lowest_empty_state_shares": {"Si": 0.01, "O": 0.58, "Hf": 0.08, "In": 0.32, "Ho": 0.01}, "threshold_shift_V": 0.257, "largest_force_left_eV_per_angstrom": 0.085, "dopants": {"Ho": {"effective_coordination_number": 5.6, "oxygen_bond_angstrom": 2.277, "share_of_its_oxygens_on_Si": 0.25, "share_of_its_oxygens_on_Hf": 0.58}, "In": {"effective_coordination_number": 4.75, "oxygen_bond_angstrom": 2.128, "share_of_its_oxygens_on_Si": 0.25, "share_of_its_oxygens_on_Hf": 0.75}}, "Si_O_Si_bridges": 45, "oxygens_on_one_Si": 6, "O_O_bonds": 0}, "structure_from_the_learned_potentials": {"cell_angstrom": [10.5, 10.5, 29.0], "elements": "Si Si O O O O O Si O O Si O O O Si O O O Si O O Si Si O O O O Si O O O O Si O Si O Si O Si O O O O O Si O Si Si Si O O Si Si O O O O O O Si O O O O O Si O Si Si O Si O O O O Hf O Hf Hf Hf O O O O O O Hf Hf Hf O O O Hf Hf Hf O O O O O Hf O O O O Hf Hf O O Hf O Hf O O O Hf Hf O O O Hf Hf O O Hf O Hf Hf O Hf O Hf O O O O O O O O O O O O O O O O O O In In O O In In O O Ho O In Ho In O", "tags": "00011101010000001100100100011011000111101101111110000000010110110001011022212212211211211212211211212222111122221212121212111122212211111111222211111111111111111111", "positions_angstrom": [[7.484, 8.54, 6.18], [7.099, 0.85, 6.169], [1.597, 6.34, 5.838], [5.364, 0.19, 12.061], [4.311, 0.226, 14.572], [8.3, 9.429, 11.717], [4.735, 9.194, 8.847], [1.728, 8.95, 11.558], [6.748, 2.186, 5.302], [10.076, 0.804, 11.18], [2.865, 2.581, 6.305], [6.34, 3.605, 7.413], [8.898, 7.745, 6.227], [1.711, 3.65, 5.868], [1.023, 4.974, 6.48], [5.766, 0.5, 7.069], [5.281, 4.587, 12.09], [8.0, 4.589, 11.938], [5.43, 6.338, 5.944], [4.28, 2.982, 5.665], [6.529, 2.448, 11.124], [6.027, 9.98, 8.319], [9.657, 0.68, 7.999], [10.315, 3.23, 11.32], [5.428, 6.012, 7.559], [2.886, 7.628, 7.795], [1.308, 4.886, 8.082], [3.717, 4.01, 11.908], [1.537, 6.159, 10.336], [9.919, 5.189, 6.288], [6.59, 0.269, 9.631], [2.608, 5.067, 12.51], [6.574, 5.019, 8.196], [10.076, 2.051, 8.793], [5.82, 3.424, 5.872], [1.782, 1.924, 10.141], [5.709, 1.064, 10.744], [3.566, 2.645, 12.674], [1.507, 6.136, 11.966], [6.456, 7.503, 5.514], [4.344, 1.424, 9.945], [9.678, 5.189, 9.885], [7.07, 8.876, 7.728], [1.906, 7.592, 12.485], [6.552, 4.06, 11.217], [6.522, 4.774, 9.774], [9.586, 4.646, 11.398], [5.611, 10.455, 13.675], [9.506, 9.84, 10.752], [3.097, 2.569, 7.905], [2.08, 8.963, 5.709], [1.762, 10.338, 6.539], [2.645, 7.499, 6.19], [8.332, 1.097, 7.189], [2.472, 10.2, 7.983], [7.482, 9.965, 5.369], [10.321, 6.966, 8.238], [2.669, 8.809, 10.237], [4.007, 6.961, 5.501], [0.509, 5.82, 9.156], [1.979, 10.22, 12.449], [2.395, 1.121, 5.784], [9.346, 10.021, 9.112], [3.519, 3.856, 10.282], [0.201, 0.15, 6.869], [9.241, 6.435, 7.117], [7.943, 5.784, 7.809], [0.189, 2.004, 10.325], [3.154, 8.936, 8.717], [0.214, 8.785, 10.986], [3.175, 2.448, 9.518], [5.884, 4.93, 5.216], [5.638, 4.196, 21.767], [5.64, 7.696, 21.761], [8.166, 0.702, 21.962], [0.388, 7.921, 19.619], [8.163, 7.701, 21.958], [4.381, 0.696, 23.345], [8.097, 9.291, 18.22], [9.631, 4.198, 23.356], [2.911, 7.693, 21.952], [4.427, 9.633, 19.437], [9.828, 9.241, 16.809], [0.391, 0.709, 21.763], [4.214, 6.134, 19.831], [1.273, 5.936, 20.032], [4.383, 4.194, 23.35], [8.121, 2.569, 18.526], [5.732, 8.073, 16.102], [5.671, 2.448, 23.724], [9.779, 2.15, 19.503], [0.387, 4.196, 21.774], [9.632, 7.699, 23.345], [7.882, 5.863, 18.304], [0.476, 4.04, 19.596], [3.232, 2.442, 23.779], [1.665, 9.414, 20.151], [6.769, 5.825, 20.066], [0.423, 9.451, 23.708], [6.773, 2.598, 20.151], [1.8, 9.447, 22.24], [0.389, 7.695, 21.763], [2.915, 0.699, 21.954], [3.233, 9.444, 23.766], [6.692, 7.583, 18.054], [0.712, 0.677, 19.636], [5.333, 4.285, 19.6], [4.463, 2.258, 19.054], [8.482, 5.954, 23.778], [9.635, 0.7, 23.348], [5.642, 0.706, 21.765], [1.796, 2.446, 22.253], [9.763, 9.786, 19.389], [5.671, 9.447, 23.712], [9.433, 0.457, 14.485], [7.048, 5.949, 22.25], [5.604, 0.679, 19.677], [8.163, 4.199, 21.97], [8.903, 5.785, 16.533], [3.233, 5.949, 23.776], [5.287, 7.856, 19.567], [7.05, 9.451, 22.248], [1.729, 2.497, 20.137], [1.35, 1.805, 15.09], [8.303, 2.16, 14.837], [6.689, 4.132, 17.968], [4.38, 7.694, 23.34], [1.795, 5.943, 22.252], [8.484, 9.45, 23.776], [10.232, 7.282, 16.225], [0.422, 5.951, 23.724], [7.047, 2.45, 22.255], [4.113, 4.574, 17.899], [7.142, 9.38, 16.456], [6.904, 9.304, 20.069], [9.004, 7.553, 14.561], [1.207, 7.451, 17.842], [6.087, 8.904, 14.066], [9.101, 4.474, 19.053], [1.315, 4.096, 17.733], [8.484, 2.449, 23.784], [5.671, 5.948, 23.717], [0.423, 2.446, 23.727], [2.912, 4.195, 21.967], [6.137, 6.208, 15.551], [10.471, 5.619, 12.377], [8.955, 2.042, 16.73], [6.924, 0.859, 14.012], [6.864, 3.594, 15.044], [1.506, 0.984, 17.806], [2.833, 6.222, 18.143], [2.698, 1.126, 13.694], [9.133, 7.407, 18.738], [9.502, 3.722, 14.421], [0.157, 0.535, 16.19], [8.285, 9.368, 13.796], [1.066, 6.176, 15.377], [3.374, 3.402, 15.71], [1.118, 4.044, 15.352], [4.266, 7.685, 17.424], [5.204, 4.319, 16.024], [8.088, 5.457, 14.478], [2.908, 2.614, 17.658], [7.2, 0.733, 18.401]]}, "structure_after_r2SCAN": {"cell_angstrom": [10.5, 10.5, 29.0], "elements": "Si Si O O O O O Si O O Si O O O Si O O O Si O O Si Si O O O O Si O O O O Si O Si O Si O Si O O O O O Si O Si Si Si O O Si Si O O O O O O Si O O O O O Si O Si Si O Si O O O O Hf O Hf Hf Hf O O O O O O Hf Hf Hf O O O Hf Hf Hf O O O O O Hf O O O O Hf Hf O O Hf O Hf O O O Hf Hf O O O Hf Hf O O Hf O Hf Hf O Hf O Hf O O O O O O O O O O O O O O O O O O In In O O In In O O Ho O In Ho In O", "tags": "00011101010000001100100100011011000111101101111110000000010110110001011022212212211211211212211211212222111122221212121212111122212211111111222211111111111111111111", "positions_angstrom": [[7.484, 8.54, 6.18], [7.099, 0.85, 6.169], [1.597, 6.34, 5.838], [5.4, 0.247, 12.02], [4.657, 0.317, 14.568], [8.331, 9.378, 11.655], [4.735, 9.194, 8.847], [1.772, 8.893, 11.552], [6.748, 2.186, 5.302], [10.13, 0.765, 11.146], [2.865, 2.581, 6.305], [6.34, 3.605, 7.413], [8.898, 7.745, 6.227], [1.711, 3.65, 5.868], [1.023, 4.974, 6.48], [5.766, 0.5, 7.069], [5.291, 4.624, 12.052], [8.05, 4.562, 11.86], [5.43, 6.338, 5.944], [4.28, 2.982, 5.665], [6.581, 2.474, 11.094], [6.027, 9.98, 8.319], [9.657, 0.68, 7.999], [10.361, 3.202, 11.269], [5.428, 6.012, 7.559], [2.886, 7.628, 7.795], [1.308, 4.886, 8.082], [3.757, 4.026, 11.799], [1.536, 6.127, 10.33], [9.919, 5.189, 6.288], [6.629, 0.278, 9.607], [2.553, 4.95, 12.487], [6.574, 5.019, 8.196], [10.076, 2.051, 8.793], [5.82, 3.424, 5.872], [1.83, 1.904, 10.133], [5.755, 1.104, 10.694], [3.655, 2.606, 12.434], [1.497, 6.1, 11.953], [6.456, 7.503, 5.514], [4.398, 1.467, 9.895], [9.683, 5.138, 9.795], [7.07, 8.876, 7.728], [1.961, 7.53, 12.461], [6.571, 4.081, 11.198], [6.517, 4.796, 9.769], [9.612, 4.599, 11.289], [5.864, 10.437, 13.572], [9.544, 9.801, 10.718], [3.097, 2.569, 7.905], [2.08, 8.963, 5.709], [1.762, 10.338, 6.539], [2.645, 7.499, 6.19], [8.332, 1.097, 7.189], [2.472, 10.2, 7.983], [7.482, 9.965, 5.369], [10.321, 6.966, 8.238], [2.698, 8.77, 10.233], [4.007, 6.961, 5.501], [0.517, 5.818, 9.133], [2.08, 10.12, 12.483], [2.395, 1.121, 5.784], [9.384, 9.997, 9.086], [3.531, 3.923, 10.184], [0.201, 0.15, 6.869], [9.241, 6.435, 7.117], [7.943, 5.784, 7.809], [0.237, 1.966, 10.294], [3.154, 8.936, 8.717], [0.26, 8.758, 10.983], [3.203, 2.468, 9.497], [5.884, 4.93, 5.216], [6.116, 4.1, 21.293], [6.118, 7.601, 21.287], [8.644, 0.607, 21.488], [0.858, 7.847, 19.161], [8.641, 7.605, 21.484], [4.859, 0.6, 22.871], [8.565, 9.204, 17.773], [10.109, 4.103, 22.883], [3.389, 7.597, 21.478], [4.911, 9.512, 18.968], [10.303, 9.172, 16.398], [0.869, 0.613, 21.289], [4.679, 5.983, 19.398], [1.762, 5.84, 19.574], [4.861, 4.098, 22.876], [8.588, 2.49, 18.088], [6.132, 7.908, 15.716], [6.149, 2.352, 23.25], [10.272, 2.067, 19.016], [0.865, 4.101, 21.3], [10.11, 7.604, 22.872], [8.362, 5.779, 17.884], [0.954, 3.941, 19.125], [3.71, 2.346, 23.305], [2.144, 9.322, 19.682], [7.229, 5.742, 19.613], [0.901, 9.355, 23.234], [7.238, 2.484, 19.684], [2.278, 9.351, 21.766], [0.867, 7.599, 21.289], [3.393, 0.604, 21.48], [3.711, 9.348, 23.292], [7.144, 7.508, 17.615], [1.198, 0.587, 19.177], [5.8, 4.17, 19.13], [4.937, 2.138, 18.545], [8.96, 5.859, 23.304], [10.113, 0.604, 22.874], [6.12, 0.611, 21.291], [2.274, 2.351, 21.779], [10.236, 9.71, 18.928], [6.149, 9.352, 23.238], [9.838, 0.393, 14.105], [7.526, 5.853, 21.776], [6.069, 0.568, 19.194], [8.641, 4.104, 21.496], [9.409, 5.697, 16.152], [3.711, 5.853, 23.302], [5.742, 7.721, 19.127], [7.528, 9.355, 21.775], [2.209, 2.411, 19.673], [1.745, 1.816, 14.837], [8.767, 2.102, 14.405], [7.18, 4.048, 17.514], [4.858, 7.598, 22.866], [2.273, 5.848, 21.778], [8.962, 9.354, 23.302], [10.698, 7.216, 15.81], [0.9, 5.855, 23.25], [7.525, 2.354, 21.781], [4.612, 4.449, 17.435], [7.702, 9.168, 15.918], [7.373, 9.216, 19.616], [9.423, 7.478, 14.219], [1.668, 7.344, 17.408], [6.189, 8.838, 13.838], [9.571, 4.389, 18.634], [1.83, 4.066, 17.275], [8.962, 2.353, 23.31], [6.149, 5.852, 23.243], [0.901, 2.35, 23.253], [3.39, 4.1, 21.494], [6.608, 6.103, 15.119], [10.432, 5.62, 12.287], [9.374, 1.977, 16.302], [7.249, 0.742, 13.828], [7.329, 3.523, 14.602], [2.01, 0.872, 17.372], [3.254, 6.04, 17.722], [3.072, 1.021, 13.5], [9.583, 7.335, 18.332], [9.986, 3.653, 14.07], [0.557, 0.491, 15.811], [8.531, 9.305, 13.746], [1.505, 6.14, 14.909], [3.823, 3.385, 15.21], [1.64, 4.023, 14.806], [4.69, 7.507, 17.046], [5.675, 4.216, 15.568], [8.594, 5.4, 14.143], [3.371, 2.496, 17.108], [7.667, 0.622, 17.919]]}, "notes_on_the_results": {"known_limit": "Where our DFT code holds a lanthanide's 4f shell in the core, it uses pslibrary's PAW files with an added f projector. That projector was set by agreement with VASP, so a repeat in VASP isn't wholly independent. "}, "run_times": ["melt and quench of 2 cells with the learned potential PET-MAD, 64 runs (164 atoms): 1,989 to 6,169 s each on 4 vCPUs (AMD EPYC, Intel Xeon).", "r²SCAN relaxation in our DFT code, 128 runs (164 atoms): 141 to 1,187 s each on 16 vCPUs (AMD EPYC, Intel Xeon).", "HSE06 single point in our DFT code, 4 runs (164 atoms): 423 to 1,317 s each on 16 vCPUs (AMD EPYC, Intel Xeon)."]}